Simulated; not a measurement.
{"formula": "Mg2SiO4", "space_group": "P-3m1", "property": "point defect", "of": {"defect": "P on Si's site"}, "method": {"name": "r²SCAN supercell at one k-point, searched from several starting structures in PBEsol, corrected for its size, and set against HSE06's band edges", "program": "VASP 6.6.1, with our DFT code for the band edges and the permittivity, and pydefect 0.10.1 for the correction", "known_error": "Twenty donors' levels were 0.15 eV from measured ones on average, but the seven deeper than 0.1 eV were 0.4 off and the worst 1.4; formation energies were 0.5 eV off for Schottky and Frenkel pairs, nearly all in halides, and a like calculation of neutral oxygen vacancies was 0.8 eV off."}, "notes": ["Charges from +1 to −1 were calculated, in a supercell of 84 atoms whose images lie 9.6 Å apart. There, at one mean-value k-point, away from Γ, VASP relaxed twelve defect structures with PBEsol, and then, with r²SCAN, the best at each charge that the defect held. A relaxation stops, often at its first step in the second functional, once it is predicted to gain under 4 meV more in the first or 8 meV in the second, and that gain is counted. One that runs out of steps may have up to 50 meV left. The size correction (after Kumagai and Oba) uses a static permittivity of 6.7 to 7.9 by axis.", "The remaining notes are on the crystal's structure and ground state.", "A real form can lie above another if it is made at high pressure or temperature. DFT can also misrank two forms, as r²SCAN puts rutile above anatase, and hcp Co above bcc.", "The gap in r²SCAN is typically 20 to 30% too narrow, by our tests."], "caution": "Some of these results are doubtful; see the notes after them.", "values": {"host_band_gap_eV": 6.67, "stable_charges": null, "transition_levels": [{"charges": "+1/0", "above_valence_band_eV": null, "below_conduction_band_eV": null}, {"charges": "0/-1", "above_valence_band_eV": null, "below_conduction_band_eV": null}], "formation_energy_with_fermi_level_at_valence_band_top_eV": {"+1": -3.41, "0": null, "-1": 7.91}, "formation_energy_with_fermi_level_in_mid_gap_eV": -0.08, "growth_for_these_energies": {"favours_the_defect": "most", "chemical_potentials_from_elements_at_0_K_eV": {"P": 0.0, "Si": -1.7}, "in_equilibrium_with": ["the phases into which the crystal would decompose, in its place", "elemental P", "solid Mg₁₄Si₅O₂₄", "solid MgSiO₃ from the Materials Project", "solid Mg₃(PO₄)₂ from the Materials Project"]}, "unpaired_electrons": {"+1": 0, "0": 1, "-1": 0}}, "structure": {"cell": {"a": 5.939, "c": 4.777}, "sites": [["Mg", "1a", 0, 0, 0], ["Mg", "3f", 0.5, 0, 0.5], ["Si", "2d", "1/3", "2/3", 0.073], ["O", "2d", "1/3", "2/3", 0.735], ["O", "6i", 0.1884, 0.8116, 0.2232]], "relaxed_in": "r²SCAN", "starting_structure": "a calculated one from the Materials Project"}, "ground_state": {"method": "r²SCAN", "program": "our DFT code", "energy_above_hull_meV_per_atom": 66, "magnetic_order": "none"}, "notes_on_the_results": {"notes": ["Aligned by the mean electrostatic potential, HSE06's valence-band top lies 0.87 eV below r²SCAN's, and its conduction-band bottom 0.18 eV above r²SCAN's, whose gap is 5.62 eV with the supercell's settings. Unless it is said below, a deep level stays put while those edges move, so its depth changes by that edge's shift.", "The charges' crossing (+1/−1) lies 5.66 eV above the valence-band top.", "At a charge of +1, it has 4 O at 1.53 to 1.56 Å, where Si had 4 O at 1.61 to 1.65 Å. At a charge of −1, it has 3 O at 1.59 Å, where Si had 4 O at 1.61 to 1.65 Å (of which 1 O is now 3.10 Å away), and lies 0.9 Å off the site. At a charge of 0 the defect has the localised electron. 33% of its orbital is on one P, with 47% in all on two O nearby. The P's 4 bonds to O, of 1.53 to 1.56 Å, lengthen by between 0.06 and 0.25 Å. The P moves 0.20 Å relative to those neighbours.", "Lower forms of this crystal don't count as competing phases. So where a listed phase is only such a form with defects in it, as judged by its atoms' distances to their neighbours, its energy is raised by this crystal's height above that form. These energies put the crystal 38 meV per atom above its competing phases of other formulas, so it is taken as level with them, which narrows the chemical potentials' range or fixes them.", "The following capture's numbers are only for information, and aren't settled, since the energy of one of its two charges isn't. At a charge of 0 the defect can capture a hole from the valence-band top, which frees 5.36 eV. The atoms then move, by 2.9 amu^½ Å in mass-weighted distance, and give 3.13 eV to phonons, so the emission peaks at 2.23 eV. Of that relaxation, 0.47 eV is the correction for the cell's size, mostly for the ions' polarisation beyond it. The motion and its forces are only those within the cell. By the forces that set off that motion, the phonons' mean energy is 67 meV, and so the Huang–Rhys factor is 47. That makes the band 1.08 eV wide at half its height in the cold, and 1.16 eV at 300 K. The two states' parabolas cross 0.40 eV up, which is the classical barrier to capture without light. Any error in HSE06's gap passes into these energies.", "At a charge of 0 the electron is loosely trapped. In our tests such ones came out up to 1.1 eV deeper than in HSE06, so that charge's energy and levels aren't settled.", "These numbers aren't settled, and are only for information. The charges that came out stable are +1, 0 and −1. With the Fermi level at the valence-band top, the formation energy came out at 1.95 eV at a charge of 0. A localised carrier's energy is from an orbital of the distorted cell without it, and moves with its band edge from r²SCAN to HSE06. Counted from the valence-band top, the runs put the level (+1/0) at 5.36 eV and the level (0/−1) at 5.96 eV.", "O₂ is taken as no richer than at 1000 K and 1 bar, and all else is at 0 K. With the Fermi level less than 3.41 eV above the valence-band top its energy is below zero, so it would form until it had pushed the Fermi level back.", "Only the nearest neighbours are listed, so longer bonds may be left out. HSE06 often makes so wide a gap too narrow, by a few tenths of an eV or, in the widest, by over 2 eV, so levels may lie further from one edge or both than is given, and one just inside the true gap may be missed. The edges' error also passes into the formation energies of charged states, and of those with a shallow or localised carrier.", "The remaining notes are on the crystal's structure and ground state.", "The crystal lies 66 meV per atom above another structure of this formula, a measured one (COD 9014297) in space group Pnma."]}, "run_times": {"this_property": ["Our DFT code, r²SCAN single point (14 atoms, 80 k-points): 6 s on 4 vCPUs (AMD EPYC).", "Our DFT code, HSE06 single point (14 atoms, 48 k-points): 13 s on 16 vCPUs (AMD EPYC).", "Our DFT code, r²SCAN single point with band energies (14 atoms, 150 k-points, bands at 4 k-points): 9 s on 4 vCPUs (AMD EPYC).", "Our DFT code, r²SCAN DFPT Γ-point phonons, permittivity and Born charges with their ground state (14 atoms, 80 k-points, further k-points of its own for the field's response): 19 s on 16 vCPUs (AMD EPYC).", "pydefect, finite-size charge corrections, 14 runs: 2 to 4 s each on 4 vCPUs, summing to 41 s.", "Its runs, timed or not, include those on the perfect crystal, and any on an element, but not those behind its hull of competing phases."]}}